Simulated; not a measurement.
{"formula": "LiAg2MnCl6", "space_group": "P1", "property": "magnetic ground state among collinear orders", "method": {"name": "r²SCAN+U (U = 1.7 eV on Mn)", "program": "dft", "known_error": "On oxides and halides with a U in our tests, it told rightly whether a magnet has a net moment or is an antiferromagnet in 158 of 184, missed measured ordered moments by 0.3 μB on average, and gave an order to 10 of 11 that really have none. Its competing phases and elements may have used any of our builds. Put on one zero, their energies agreed within 0.13 meV per atom in nine of ten, but about one magnetic run in fifty ended in another state."}, "notes": ["The moments are spins alone, and a site's is that within a sphere whose radius is about 0.4 of its atom's shortest bond.", "A label such as Ag1 counts that element's sites, in the structure's order."], "caution": "Some of these results are doubtful; see the notes after them.", "values": {"magnetic_order": "ferrimagnetic", "kind_of_order_is_decided_in_this_method": true, "net_moment_μB_per_formula_unit": 4.0, "magnetisation_T": 0.2, "site_moments_μB": {"Ag1": -0.34, "Ag2": -0.05, "Mn": 4.4, "Cl1": -0.07, "Cl2": -0.12, "Cl4": -0.08, "Cl6": -0.08}, "list_of_orders": [{"order": "parallel spins on Mn with Ag1 opposed", "energy_meV_per_magnetic_atom": 0}, {"order": "spins opposed in 1/4 of the Mn–Mn pairs at 6.52 Å, none at 6.61 Å and half at 6.90 Å", "energy_meV_per_magnetic_atom": 4.7}, {"order": "spins opposed in all of the Mn–Mn pairs at 6.52 Å, all at 6.61 Å and none at 6.90 Å", "energy_meV_per_magnetic_atom": 5.9}, {"order": "spins opposed in all of the Mn–Mn pairs at 6.52 Å, none at 6.61 Å and all at 6.90 Å", "energy_meV_per_magnetic_atom": 6.6}]}, "structure": {"cell": {"a": 6.52, "b": 6.53, "c": 6.607, "alpha": 68.64, "beta": 63.42, "gamma": 75.32}, "sites": [["Li", "1a", 0, 0, 0], ["Ag", "1a", 0.3252, 0.3533, 0.1768], ["Ag", "1a", 0.971, 0.6624, 0.7242], ["Mn", "1a", 0.6466, 0.3431, 0.5407], ["Cl", "1a", 0.3455, 0.129, 0.929], ["Cl", "1a", 0.342, 0.5889, 0.3918], ["Cl", "1a", 0.5983, 0.6161, 0.7336], ["Cl", "1a", 0.6588, 0.1296, 0.2846], ["Cl", "1a", 0.9773, 0.104, 0.6233], ["Cl", "1a", 0.965, 0.5949, 0.138]], "relaxed_in": "r²SCAN+U (U = 1.7 eV on Mn)", "starting_structure": "a calculated one from the Alexandria database"}, "ground_state": {"method": "r²SCAN+U", "program": "dft", "energy_above_hull_meV_per_atom": 42}, "notes_on_the_results": {"notes": ["By their coarse meshes of k-points, the list's energies can be several meV off.", "This is the lowest state found from ten collinear starts. The list's distances and energies, per Mn, are from rougher runs with fewer k-points, on the structure relaxed from parallel spins. With the full k-points, and relaxed only where that promised a gain, the best other state of short period whose large spins aren't parallel (spins opposed in all of the pairs at 6.52 Å, all at 6.61 Å and none at 6.90 Å) lies 5.9 meV per Mn higher. An order that turns over less often, as with two layers up and two down, or unevenly, as with one spin in four, lies closer to parallel spins, at +4.7 meV per Mn with the full k-points, but isn't counted as the best other state. The list leaves out further states, from +7.3 up.", "The electrons with a U may settle in several states, and this is the lowest that a search found in this cell.", "The crystal has moments on Ag, which has no U, and in our tests on such compounds so narrow a gap in r²SCAN+U was typically a seventh of HSE06's."]}}